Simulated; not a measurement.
{"formula": "Ca4Ti4O11", "space_group": "P1", "property": "magnetic ground state among collinear orders", "method": {"name": "r²SCAN+U (U = 1.4 eV on Ti)", "program": "dft", "known_error": "On oxides and halides with a U in our tests, it told rightly whether a magnet has a net moment or is an antiferromagnet in 158 of 184, missed measured ordered moments by 0.3 μB on average, and gave an order to 10 of 11 that really have none. Its competing phases and elements may have used any of our builds. Put on one zero, their energies agreed within 0.13 meV per atom in nine of ten, but about one magnetic run in fifty ended in another state."}, "notes": ["The moments are spins alone, and a site's is that within a sphere whose radius is about 0.4 of its atom's shortest bond.", "A label such as Ti3 counts that element's sites, in the structure's order.", "A U can give moments to a compound with one d electron that really has none, as it does the metal SrVO₃, and VO₂, whose ions really pair."], "caution": "Some of these results are doubtful; see the notes after them.", "structure": {"cell": {"a": 5.393, "b": 5.496, "c": 7.633, "alpha": 90.22, "beta": 89.75, "gamma": 89.49}, "sites": [["Ca", "1a", 0, 0, 0], ["Ca", "1a", 0.0031, 0.0813, 0.4979], ["Ca", "1a", 0.5035, 0.5955, 0.5013], ["Ca", "1a", 0.5254, 0.4969, 0.0164], ["Ti", "1a", 0.0113, 0.5401, 0.2525], ["Ti", "1a", 0.5027, 0.0454, 0.2566], ["Ti", "1a", 0.5133, 0.0267, 0.7624], ["Ti", "1a", 1.0036, 0.5455, 0.7553], ["O", "1a", 0.0938, 0.5572, 1.0036], ["O", "1a", 0.2087, 0.8582, 0.7125], ["O", "1a", 0.2222, 0.8359, 0.2923], ["O", "1a", 0.3064, 0.3403, 0.2975], ["O", "1a", 0.4209, 0.0756, 1.006], ["O", "1a", 0.5762, 0.0324, 0.5051], ["O", "1a", 0.6939, 0.7461, 0.7983], ["O", "1a", 0.7229, 0.7589, 0.2169], ["O", "1a", 0.7782, 0.2506, 0.7956], ["O", "1a", 0.8033, 0.2558, 0.2133], ["O", "1a", 0.9403, 0.5215, 0.5028]], "relaxed_in": "r²SCAN+U (U = 1.4 eV on Ti)", "starting_structure": "a calculated one from the Open Quantum Materials Database"}, "values": {"magnetic_order": "antiferromagnetic", "kind_of_order_is_decided_in_this_method": true, "net_moment_μB_per_formula_unit": 0.0, "site_moments_μB": {"Ti3": [0.03, -0.03], "Ti4": [0.69, -0.69]}, "list_of_orders": [{"order": "the ground state's order (spins opposed in none of the Ti4–Ti4 pairs at 5.39 Å, all at 5.50 Å and none at 7.64 Å)", "energy_meV_per_magnetic_atom": -22}, {"order": "spins opposed in none of the Ti4–Ti4 pairs at 5.39 Å, all at 5.50 Å and all at 7.64 Å", "energy_meV_per_magnetic_atom": -22}, {"order": "spins opposed in all of the Ti4–Ti4 pairs at 5.39 Å, all at 5.50 Å and all at 7.64 Å", "energy_meV_per_magnetic_atom": -21}, {"order": "spins opposed in all of the Ti4–Ti4 pairs at 5.39 Å, all at 5.50 Å and none at 7.64 Å", "energy_meV_per_magnetic_atom": -21}, {"order": "parallel spins", "energy_meV_per_magnetic_atom": 0}]}, "ground_state": {"method": "r²SCAN+U", "program": "dft", "energy_above_hull_meV_per_atom": 72}, "notes_on_the_results": {"notes": ["By their coarse meshes of k-points, the list's energies can be several meV off.", "In r²SCAN the crystal comes out ferromagnetic instead.", "Spins are parallel out to 5.39 Å, and opposed in all of the Ti4–Ti4 pairs at 5.50 Å and in none at 7.63 Å. The spins form alternating (010) layers, 5.5 Å apart.", "This is the lowest state found from 16 collinear starts. The list's distances and energies, per magnetic atom, are from rougher runs with fewer k-points, on the structure relaxed from parallel spins. With the two compared states relaxed and with the full k-points, this state lies 27 meV per magnetic atom below parallel spins. The list leaves out further states, from −18.2 up. The atoms that count as magnetic here are 1/4 of the Ti.", "The electrons with a U may settle in several states, and this is the lowest that a search found in this cell."]}}